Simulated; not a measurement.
{"formula": "Ba2Mg3Bi4", "space_group": "Cmce", "property": "band gap", "method": {"name": "HSE06, without phonons or spin–orbit coupling, but for the values that name the coupling", "program": "dft", "known_error": "In our tests HSE06 closed several narrow gaps, of up to 0.3 eV, and an optical one of 0.75 eV. A zero can also be false where the real crystal has a lower symmetry."}, "structure": {"cell": {"a": 6.925, "b": 17.634, "c": 9.153}, "sites": [["Ba", "8f", 0, 0.115, 0.4177], ["Mg", "4a", 0, 0, 0], ["Mg", "8e", 0.25, 0.2845, 0.25], ["Bi", "8e", 0.25, 0.4506, 0.25], ["Bi", "8f", 0, 0.1897, 0.0569]], "relaxed_in": "r²SCAN+rVV10", "starting_structure": "a calculated one from the Alexandria database"}, "values": {"band_gap_eV": 0.0, "band_gap_with_spin_orbit_eV": 0.0}, "ground_state": {"method": "r²SCAN+rVV10", "program": "dft", "energy_above_hull_meV_per_atom": 50, "band_gap_eV": 0.0, "band_gap_with_spin_orbit_eV": 0.0, "magnetic_order": "none"}, "notes_on_the_results": {"notes": ["When HSE06 is made self-consistent with spin–orbit coupling, there is still no gap."]}, "run_times": {"this_property": ["HSE06 single point with band energies (18 atoms, 36 k-points, bands at 4 k-points): 45 s on 32 vCPUs (Intel Xeon).", "r²SCAN+SOC single point with band energies (18 atoms, 48 k-points, with a search for the band edges over many further k-points): 96 s on 16 vCPUs (Intel Xeon).", "HSE06+SOC single point with band energies (18 atoms, 36 k-points, bands at 3 k-points): 8.7 min on 8 vCPUs (AMD EPYC).", "r²SCAN single point (18 atoms, 24 k-points): 13 s on 4 vCPUs (Intel Xeon).", "r²SCAN single point (18 atoms, 160 k-points): 17 s on 16 vCPUs (Intel Xeon).", "r²SCAN single point with band energies (18 atoms, 96 k-points, bands at 83 k-points): 37 s on 16 vCPUs (Intel Xeon).", "Together these used 2.2 vCPU-hours."]}}